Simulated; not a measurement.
{"formula": "YScRu4", "space_group": "F-43m", "property": "magnetic moments under pressure", "method": {"name": "r²SCAN, from cells of slightly less and more volume with the shape and atoms relaxed, at 0 K", "program": "dft", "known_error": "In our tests of r²SCAN on three strongly magnetic metals, the net moment's fall with pressure was within 12% of the measured one in two of them, but three times too small in YFe₂, and in 29 crystals whose d ln m/d ln V was 1 or more, another meta-GGA found no magnetic order in half, and typically differed by a factor of two in the rest."}, "caution": "The crystal's structure or ground state is in some doubt; see the notes after the results.", "structure": {"cell": {"a": 7.407}, "sites": [["Y", "4a", 0, 0, 0], ["Sc", "4c", 0.25, 0.25, 0.25], ["Ru", "16e", 0.6246, 0.6246, 0.6246]], "relaxed_in": "r²SCAN", "starting_structure": "a calculated one from the Alexandria database"}, "values": {"log_moment_slope_with_log_volume": 6.23, "hydrostatic_bulk_modulus_GPa": 187}, "ground_state": {"method": "r²SCAN", "program": "dft", "energy_above_hull_meV_per_atom": 48, "magnetic_order": "ferromagnetic", "kind_of_order_is_decided_in_this_method": false}, "notes_on_the_results": {"notes": ["With 2% less and more volume (steps of 0.02 in ln V), and the shape and atoms relaxed, in the same magnetic order, the pressure changes by +3.91 and −3.56 GPa, which is a bulk modulus of 187 GPa.", "The integral of the spin density's size, which is 0.18 μB per atom, changes by −10.54% when squeezed and by +14.39% when stretched, so d ln m/d ln V is 6.23. The net moment changes by −0.054 and +0.077 μB per formula unit.", "The remaining notes are on the crystal's structure and ground state.", "The magnetic order is undecided, since the lowest states are too close to rank with confidence. DFT often gives a metal weak moments that the real one lacks, so this one's may not be real."]}, "run_times": {"this_property": ["r²SCAN relaxation in a fixed cell, 3 runs (6 atoms, 1,024 k-points, spin-polarised): from 7 s (1 step) to 25 s (3 steps) on 16 vCPUs, summing to 40 s."]}}